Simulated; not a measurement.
{"property": "capture of carriers at a defect's level", "host": "β-Si₃N₄", "formula": "Si3N4", "space_group": "P6_3/m", "defect": "Ge on a site of Si next to O on a site of N", "symbol": "Ge_Si–O_N", "level": "(-2/-3)", "lies_on": "site 1 of N's 2 kinds (3 Si at a mean 1.73 Å in the crystal)", "method": "Every value is calculated by DFT, and not measured, in our plane-wave PAW DFT code. Each is under its method's name: the screened hybrid HSE06; DD-r²SCAN, which is r²SCAN with a share of 1/ε∞ = 0.248 of unscreened exact exchange; the middle-range hybrid HISS; or plain r²SCAN, whose gap is too narrow. The cell has 168 sites, on r²SCAN's lattice, with one mean-value k-point and smooth cutoffs centred on 510 eV (HSE06 and HISS) and 540 eV (DD-r²SCAN and r²SCAN). Each charge's start came from a search of many sites, shapes and spins in r²SCAN and HSE06, on an earlier build. HSE06 relaxed those starts. To find two states that a downhill path joins, one charge's structure is then given the other charge and relaxed. Each method relaxed both states at those spins, and followed each along the line through the minima, with closed shells kept unpolarised. Lower electronic states were searched for at both minima's structures, and not at the other points. The points take a looser SCF tolerance than the default, which moved a test's energy by under 0.2 meV. Where the carrier leaves its orbital on the defect, the difference of the two curves is extended as a straight line. Levels have Kumagai and Oba's correction (Phys. Rev. B 89, 195205), and count from that method's own band edges. The ions beyond the cell are added, as a second vibration that a point charge displaces, to the relaxation energies, Huang–Rhys factors, light, barriers and cross-sections. Cross-sections follow Alkauskas, Yan and Van de Walle (Phys. Rev. B 90, 075202), on each method's anharmonic curves. All take HSE06's electron–phonon coupling with the bands within 26 meV of the edge, uncorrected for the cell's charge, and a point charge's Sommerfeld factor at HSE06's harmonic mean mass. That analysis is by our own code. There is no spin–orbit coupling, dispersion term, vibrational entropy or narrowing of the gap by vibrations.", "lab_check": {"result": "This kind missed most of the marks that were set before it was compared with measurements. Only its levels passed. The figures are HSE06's, mostly for Si, Ge and GaN, and no gate oxide or silicon nitride was checked.", "levels": "Passed in HSE06 and DD-r²SCAN, and missed in the other two. 55 of 57 were found, and missed by 0.13 eV on average (10% of the gap), and by up to 0.67. DD-r²SCAN's missed by 0.13, HISS's by 0.18 and r²SCAN's by 0.28. Differences within a host missed by 0.14 eV, which is 90% of their mean size, though those over 0.2 eV had the right sign in 93% of pairs. The only three in oxides (Ga₂O₃ and ZnO) were all about 0.4 eV too shallow (34 to 71% of their depth). HSE06's gaps of GaN and AlN are 8% too narrow, and the other hybrids' 5 to 16% too wide. Oxides' gaps may be further off.", "relaxation_energies": "Missed. 20 were too large by 0.17 eV on average (53% of the measured mean), as an offset and not a factor, and the other hybrids' were larger still. In GaN about 0.07 eV of that comes from how the measured ones are defined. Changes within a host were good to 28%, and those over 0.1 eV had the right sign in 96% of pairs. Ten phonon energies were 37% too low, largely as they leave out the ions beyond the cell.", "light": "Missed. All 16 energies were too low, by 0.45 eV on average (17%; DD-r²SCAN's missed by 12% and HISS's by 11%) and by up to 1.3 in ZnO, though changes over 0.2 eV within a host all had the right sign. Ten widths in GaN were within 11% on average, but their order was unreliable.", "cross_sections": "Missed badly. 30 of 44 got a value. The 16 that release under three times their relaxation energy were off by a median factor of 10, and by up to 10⁵. The other 14 were off by a median factor of about 6,000, and by up to 10¹⁰ or more, nearly all too low, as were all 7 at attractive centres.", "barriers": "Missed. The cross-sections' own had a value for only 11, which missed by 0.02 eV on average, or as much as their size. Of the 16 classical barriers on the curves, 8 were under 0.1 eV, and the rest were 0.12 to 2.3 eV. So a high barrier or a small cross-section here doesn't show that the real capture is slow."}, "known_error": "A random sample, of 69 levels of 25 defects, was repeated in HSE06 in a cell about twice as large, at one k-point. In gaps over 2 eV the levels moved by 0.3% of the gap on average, the relaxation energies by 1.5% of their mean and the barriers by 5% of theirs. In narrower gaps those were 1.3%, 7% and 27%, the last mostly in a few cases. Cross-sections typically moved under twofold, but at worst by over 10⁵ (in Ge). By the later, fuller set of those repeats, about one in nine distances between the minima, and one in seven Huang–Rhys factors, moved by 10% or more. Searching 26 crossings in all coordinates changed their barriers by about 20% of their mean, and lowered 5 by over 0.1 eV. In a small cell, VASP's HSE06 repeated 172 sums of the two relaxation energies to 0.3% of their mean in the wider gaps, and to 0.5% in the narrower. In one more it ended in another electronic state, and was 55% higher. A barrier that rests on an extended curve is rough. Searching 61 defects again, with three times the random moves, found a lower state at 7 of their 183 stable charges (4%).", "definitions": "Q is the mass-weighted distance along the straight line from the higher charge's minimum (x = 0) to the lower's (x = 1). A charge's relaxation energy is its energy at the other's structure above its own minimum. Its phonon energy is from the cell's curvature along Q about that minimum, and its Huang–Rhys factor counts the phonons in its relaxation. A barrier on the curves is the least classical energy at which the two states meet, with the carrier at its band's edge. Tunnelling or a crossing off the line can make a real activation energy far lower, and a repulsive centre's field adds to it. Marcus's is (released − λ)²/4λ, for the mean relaxation energy λ, where the two are within twofold. A capture is inverted if it releases more than the final charge's relaxation energy. Light's energies are vertical ones, between the level and that band's edge. They're given where they lie in the gap and both charges keep the carrier on the defect, and don't show that it glows. A width is at half height, for a Gaussian. It takes one vibration along the line for all those in the cell, and so is narrower than they would give wherever soft and stiff ones both take part. A cross-section is for direct capture by many phonons alone, into one final structure, and is the coefficient over √(3kT/m), with the density-of-states mass. It leaves out capture through excited or hydrogen-like states, other vibrations, Auger capture and light, so a real one can be far larger. The carrier is taken to be in its band, though many oxides trap holes by themselves. A host's atom between the sites, with an empty site beside it, has sometimes just swung aside by about 1 Å, with its bonds whole. A small v is a vacancy.", "notes_with_values_in_HSE06_unless_they_name_another_method": ["Some of these results are doubtful; see the notes after them."], "band_gap_eV": {"HSE06": 5.77, "DD-r²SCAN": 6.95, "HISS": 6.62, "r²SCAN": 4.99}, "level_above_valence_band_eV": {"HSE06": 5.81, "DD-r²SCAN": 6.51, "HISS": 6.5, "r²SCAN": 5.18}, "distance_between_the_minima_u½Å": {"HSE06": 2.14, "DD-r²SCAN": 2.07, "HISS": 2.19, "r²SCAN": 2.04}, "longest_move_of_an_atom_Å": {"HSE06": 0.2, "DD-r²SCAN": 0.19, "HISS": 0.21, "r²SCAN": 0.21}, "part_of_each_relaxation_energy_from_ions_beyond_the_cell_eV": 0.21, "states": [{"charge": -2, "net_spin_μB": 1, "structure_in_HSE06": "One O lies on a 3-fold site of N, with 2 Si at 1.63 Å. One Ge lies between the sites, with 2 N at 1.98 to 2.06 Å. A 4-fold site of Si is empty, 1.96 Å from the O and 1.87 Å from the Ge. Those two atoms are 3.79 Å apart.", "relaxation_energy_eV": {"HSE06": 1.13, "DD-r²SCAN": 1.15, "HISS": 1.2, "r²SCAN": 1.07}, "phonon_energy_meV": {"HSE06": 40, "DD-r²SCAN": 41, "HISS": 40, "r²SCAN": 40}, "Huang_Rhys_factor": {"HSE06": 25.0, "DD-r²SCAN": 25.0, "HISS": 26.0, "r²SCAN": 23.0}}, {"charge": -3, "net_spin_μB": 0, "structure_in_HSE06": "One O lies on a 3-fold site of N, with 2 Si at 1.63 Å. One Ge lies between the sites, with 2 N at 2.04 to 2.08 Å and 1 Si at 2.35 Å. A 4-fold site of Si is empty, 1.96 Å from the O and 1.91 Å from the Ge. Those two atoms are 3.82 Å apart.", "relaxation_energy_eV": {"HSE06": 0.98, "DD-r²SCAN": 1.03, "HISS": 1.05, "r²SCAN": 0.91}, "phonon_energy_meV": {"HSE06": 45, "DD-r²SCAN": 48, "HISS": 48, "r²SCAN": 45}, "Huang_Rhys_factor": {"HSE06": 19.0, "DD-r²SCAN": 19.0, "HISS": 19.0, "r²SCAN": 17.0}}], "electron_capture": {"reaction": "Ge_Si–O_N(-2) + e⁻ → Ge_Si–O_N(-3)", "centre": "repulsive", "energy_released_eV": {"HSE06": -0.04, "DD-r²SCAN": 0.44, "HISS": 0.12, "r²SCAN": -0.19}, "Marcus's_barrier_eV": {"HSE06": 0.28, "DD-r²SCAN": 0.1, "HISS": 0.22, "r²SCAN": 0.36}, "absorbed_light_that_frees_the_carrier_eV": {"HSE06": 1.09, "DD-r²SCAN": 1.59, "HISS": 1.32, "r²SCAN": 0.88}, "doubts_on_the_cross_section": "With the coupling at Ge_Si–O_N(-2) instead, HSE06 gives 8e-23 cm². A point charge overstates the repulsion of so heavy or weakly screened a carrier.", "direct_multiphonon_cross_section_at_300_K_cm²": {"HSE06": "under 1e-24", "DD-r²SCAN": 1.1e-21, "HISS": 5.6e-24, "r²SCAN": "under 1e-24"}, "in_HSE06": {"coupling_eV_per_u½Å": 0.022, "coupling_taken_at": "Ge_Si–O_N(-3)", "Sommerfeld_factor_at_300_K": 1.1e-05}}, "hole_capture": {"reaction": "Ge_Si–O_N(-3) + h⁺ → Ge_Si–O_N(-2)", "centre": "attractive", "energy_released_eV": {"HSE06": 5.81, "DD-r²SCAN": 6.51, "HISS": 6.5, "r²SCAN": 5.18}, "barrier_on_the_curves_eV": {"HSE06": "over 2.5", "DD-r²SCAN": "over 2.5", "HISS": "over 2.5", "r²SCAN": "over 2.5"}, "Marcus's_barrier_eV": {"HSE06": "over 2.5", "DD-r²SCAN": "over 2.5", "HISS": "over 2.5", "r²SCAN": "over 2.5"}, "emitted_light_eV": {"HSE06": 4.68, "DD-r²SCAN": 5.36, "HISS": 5.3, "r²SCAN": 4.11}, "its_width_at_0_K_eV": {"HSE06": 0.6, "DD-r²SCAN": 0.62, "HISS": 0.62, "r²SCAN": 0.6}, "doubts_on_the_cross_section": "In HSE06 the capture releases over three times its relaxation energy, where one vibration gives far too little, and other routes usually take over. An attractive centre often captures much faster through its hydrogen-like states.", "direct_multiphonon_cross_section_at_300_K_cm²": {"HSE06": "under 1e-24", "DD-r²SCAN": "under 1e-24", "HISS": "under 1e-24", "r²SCAN": "under 1e-24"}, "in_HSE06": {"coupling_eV_per_u½Å": 0.053, "coupling_taken_at": "Ge_Si–O_N(-2)", "Sommerfeld_factor_at_300_K": 62.0}}, "agreement_between_methods": {"the_level_lies": {"outside the gap": "HSE06 and r²SCAN", "in the gap's upper half": "DD-r²SCAN and HISS"}, "the_lower_barrier_on_the_curves_is": {"the electron's": "HSE06, DD-r²SCAN, HISS and r²SCAN"}, "the_electron's_capture_is": {"not inverted": "HSE06, DD-r²SCAN, HISS and r²SCAN"}, "the_hole's_capture_is": {"inverted": "HSE06, DD-r²SCAN, HISS and r²SCAN"}, "range_of_λ_among_the_hybrids_as_percent_of_its_mean": 6}, "atoms_in_HSE06": {"orbital_that_takes_the_carrier": "By Löwdin's projections at x = 0.5 and one k-point, which can make like atoms differ, it has 57% on Ge1 (mostly p) and 9% on Si3 (mostly p), and 4% on the half of the atoms that is furthest from the defect.", "bonds_and_near_distances_that_change_most_Å_from_-2_to_-3": ["Si3–Ge1 2.648 → 2.348", "Si3–N6 1.745 → 1.860", "N2–Ge1 1.976 → 2.039", "Si3–N4 1.763 → 1.803", "Si3–N2 1.685 → 1.722", "Si3–N5 1.752 → 1.786"], "columns": "atom | place at x = 0, in Å from the defect's middle | move to x = 1, in Å | moments at x = 0 and 1, in μB | Bader charges likewise", "nearest_atoms": ["O1 | -1.60 1.04 -0.08 | -0.01 0.00 0.00 | 0.00 0.00 | -1.68 -1.68", "Ge1 | 1.65 -0.89 0.16 | 0.05 0.07 0.10 | 0.45 0.00 | 0.65 0.20", "Si1 | -1.23 2.62 -0.08 | 0.01 -0.01 0.00 | 0.00 0.00 | 3.23 3.22", "Si2 | -3.02 0.23 -0.08 | 0.00 0.00 0.00 | 0.00 0.00 | 3.23 3.22", "N1 | 0.05 -1.20 1.42 | -0.02 -0.01 0.02 | 0.03 0.00 | -2.22 -2.23", "N2 | 1.39 1.05 -0.07 | -0.09 0.08 -0.07 | 0.04 0.00 | -2.25 -2.21", "N3 | -0.18 -1.22 -1.65 | -0.18 -0.03 -0.07 | 0.07 0.00 | -2.28 -2.30", "Si3 | 2.19 1.40 1.37 | -0.02 -0.20 -0.03 | 0.08 0.00 | 3.15 2.87", "N4 | 3.85 0.81 1.39 | 0.10 0.11 0.00 | 0.04 0.00 | -2.41 -2.40", "N5 | 1.35 0.91 2.83 | -0.05 0.04 0.05 | 0.02 0.00 | -2.40 -2.40", "N6 | 2.39 3.13 1.42 | -0.01 -0.08 0.00 | 0.00 0.00 | -2.40 -2.37"]}, "curves_in_HSE06": {"columns": "x | Q in u½Å | the cell's energy in eV above its own minimum, of Ge_Si–O_N(-2) | of Ge_Si–O_N(-3). Brackets mark a point that the curve leaves out, as one charge's electrons are changing their state there or before it, and a dash one that wasn't obtained.", "points": ["-1.68 | -3.60 | 2.581 | –", "-1.24 | -2.67 | 1.406 | (2.631)", "-0.83 | -1.78 | 0.610 | (1.883)", "-0.40 | -0.86 | 0.140 | (1.282)", "0.00 | 0.00 | 0.000 | 0.771", "0.25 | 0.54 | 0.054 | 0.480", "0.50 | 1.07 | 0.219 | 0.235", "0.75 | 1.61 | 0.504 | 0.065", "1.00 | 2.14 | 0.923 | 0.000", "1.38 | 2.95 | 1.845 | 0.181", "1.67 | 3.58 | 2.847 | 0.631", "1.97 | 4.22 | 4.143 | 1.429", "2.26 | 4.85 | 5.762 | 2.630"]}, "host_crystal": {"primitive_cell_Å": ["0.0000 0.0000 -2.9061", "3.8027 -6.5865 0.0000", "-7.6055 0.0000 0.0000"], "supercell_matrix": [[0, 2, 1], [0, 1, -1], [-4, -1, 0]], "nearest_image_Å": 13.2, "means_over_directions_in_r²SCAN": {"optical_permittivity": 4.02, "static_permittivity": 7.75, "mean_longitudinal_optical_phonon_meV": 130}, "masses_of_one_band_and_valley_in_HSE06": {"electron": {"density_of_states": 0.71, "harmonic_mean": 0.47}, "hole": {"density_of_states": 1.0, "harmonic_mean": 0.96}}}, "notes_on_the_results": {"notes_with_values_in_HSE06_unless_they_name_another_method": ["In Ge_Si–O_N(-2), Ge has left its site.", "Ge_Si–O_N(-2) is never the lowest charge (a negative U), by at least 0.33 eV: -1 and -3 are equal at 5.62 eV from the valence band's edge, though their lowest states and its own aren't all on one kind of site.", "This Ge_Si–O_N(-3) lies 0.52 eV above the lowest that was found at that charge, which lies on site 2 of N's 2 kinds (3 Si at a mean 1.74 Å in the crystal). The level between the two charges' lowest states, which needs a change of site, is at 5.29 eV from the valence band's edge.", "In Ge_Si–O_N(-3), Ge has left its site.", "In HSE06 and r²SCAN the level lies outside the gap, so one of the two charges would give up its carrier to a band."]}, "run_times": ["HSE06 relaxation and search for lower electronic states in our DFT code, 4 runs (168 atoms): 20 to 25 s each on one H100.", "HSE06 in our DFT code: both charges' relaxations, the points of both curves, and the searches for lower electronic states (168 atoms): 133 s on one H100.", "HSE06 relaxation of the perfect supercell, and band edges in the primitive cell, in our DFT code (168 atoms): 12 s on one H200.", "HSE06 electron–phonon couplings with the band edges in our DFT code (168 atoms): 107 s on one H100.", "DD-r²SCAN in our DFT code: both charges' relaxations, the points of both curves, and the searches for lower electronic states (168 atoms): 179 s on one H100.", "DD-r²SCAN relaxation of the perfect supercell, and band edges in the primitive cell, in our DFT code (168 atoms): 16 s on one H200.", "HISS in our DFT code: both charges' relaxations, the points of both curves, and the searches for lower electronic states (168 atoms): 222 s on one H100.", "HISS relaxation of the perfect supercell, and band edges in the primitive cell, in our DFT code (168 atoms): 27 s on one H200.", "r²SCAN in our DFT code: both charges' relaxations, the points of both curves, and the searches for lower electronic states (168 atoms): 711 s on 32 vCPUs (AMD EPYC 9755).", "r²SCAN relaxation of the perfect supercell, and band edges in the primitive cell, in our DFT code (168 atoms): 9 s on 32 vCPUs (AMD EPYC)."]}